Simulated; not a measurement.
{"formula": "Bi2TeSCl2", "space_group": "P3m1", "property": "effective masses", "method": {"name": "r²SCAN+rVV10 without spin–orbit coupling or phonons, as the bare bands' conductivity masses, averaged over each edge's carriers at 300 K", "program": "The DFT code and BoltzTraP2 26.3.1", "known_error": "In our tests on two lead chalcogenides, of whose gaps spin–orbit coupling takes much, masses without it were about four times the measured ones or more."}, "notes": ["A carrier's mass is the harmonic mean over directions.", "The distance to the next band is the least at one k-point, among the states within 0.1 eV of the edge.", "Values are capped at 50 mₑ. A heavier mass is only rough, and the interpolation's noise can make it far too light.", "Coordinates of k are in the reciprocal axes of the conventional cell.", "The remaining notes are on the crystal's structure and ground state.", "The ground state's two gaps alone don't show whether spin–orbit coupling has inverted the bands.", "Without spin–orbit coupling, the gap in r²SCAN+rVV10 of a compound of Pb, Bi or Po can be far wider than the real one, as it is in PbTe and Bi₂Te₃.", "With spin–orbit coupling a gap in r²SCAN+rVV10 is usually too narrow, unless the bands are inverted, so it needn't be nearer the real one than the gap without."], "caution": "Some of these results are doubtful; see the notes after them.", "values": {"electron_mass_mₑ": 0.59, "electron_masses_by_direction_mₑ": {"in the ab plane": 0.39, "along c": "over 50"}, "electron_density_of_states_mass_mₑ": 1.0, "effective_density_of_conduction_states_at_300_K_per_cm3": 2.6e+19, "conduction_bottom_at": "A", "distance_to_the_next_conduction_band_eV": 1.06, "hole_mass_mₑ": 2.5, "hole_masses_by_direction_mₑ": {"in the ab plane": 1.7, "along c": 16}, "hole_density_of_states_mass_mₑ": 5.5, "effective_density_of_valence_states_at_300_K_per_cm3": 3.2e+20, "valence_top_at": "near k = (0.03, 0.05, 0.03)", "distance_to_the_next_valence_band_eV": 0.0}, "structure": {"cell": {"a": 4.14, "c": 12.312}, "sites": [["Bi", "1a", 0, 0, 0], ["Bi", "1b", "1/3", "2/3", 0.4677], ["Te", "1a", 0, 0, 0.6142], ["S", "1b", "1/3", "2/3", 0.1084], ["Cl", "1c", "2/3", "1/3", 0.329], ["Cl", "1c", "2/3", "1/3", 0.8596]], "relaxed_in": "r²SCAN+rVV10", "starting_structure": "a calculated one from the Open Quantum Materials Database"}, "ground_state": {"method": "r²SCAN+rVV10", "program": "dft", "energy_above_hull_meV_per_atom": 39, "magnetic_order": "none"}, "notes_on_the_results": {"notes": ["Spin–orbit coupling, which is left out, takes much of HSE06's gap, so the real masses may be far from these, and even several times lighter.", "Electrons, whose edge lies at A: 0.39 mₑ in the ab plane and 61 along c, with a harmonic mean of 0.59. Their density-of-states mass, with all bands and valleys, is 1.03 mₑ. At the edge's own wavevector, the next band lies 1.08 eV higher. Among the states within 0.1 eV of the edge, that vertical distance falls to about 1.06 eV."]}, "run_times": {"this_property": ["r²SCAN+rVV10 single point with band energies, 3 runs (6 atoms, 72 k-points): from 6 s (bands at 1 k-point) to 14 s (bands at 50 k-points) on 4 vCPUs (Intel Xeon), summing to 27 s.", "r²SCAN+rVV10 single point with band energies, 4 runs (6 atoms, 72 k-points): from 6 s (bands at 152 k-points) to 9 s (bands at 320 k-points) on 16 vCPUs, summing to 28 s.", "BoltzTraP2, band interpolation and Boltzmann transport (6 atoms, 4 bands, 348 irreducible k-points): 30 s on 4 vCPUs (AMD EPYC).", "Together these used 11 vCPU-minutes."]}}